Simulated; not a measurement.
{"material": "Cu(111) on Ti-ended Ti₂GaC(0001) (211 MAX structure)", "family": "metal films on conducting carbides and nitrides", "design": {"metal": "Cu(111)", "substrate": "Ti2GaC(0001):Ti"}, "interface": "Cu(111) on Ti-ended Ti₂GaC(0001) (211 MAX structure)", "metal_structure": "fcc", "model": "A clean film on a clean face, at 0 K. It is strained to a common cell with at least six of its atoms to a layer, and never to a smaller one or a multiple of that, even where the two lattices match, so it usually meets the face at many different sites. The work of adhesion is the work to part them, or twice the metal's surface energy if that is less. The contact angle follows from it by the Young–Dupré equation.", "method": "r²SCAN+rVV10 with PAW at 450 eV, in the DFT code. The learned potential PET-MAD searched for the face's reconstruction and the film's placing, and DFT relaxed the lowest that it found, with the ceramic's lower half held and the film's outer layers rigid. There is no dipole correction. Each material's crystal and surface energy, and an insulator's band edges, were calculated once beforehand, and aren't among this design's timed runs.", "check_against_measurements": {"summary": "The work of adhesion was compared with published wetting, mostly read at second hand (Samsonov 1980, Xiao 1996, Nicholas 1998, Frage 2002, and others). Nearly all is of liquid drops, whose works were divided by 0.78, the median ratio of the liquids' measured tensions to the calculated surface energies. Only six pairs on these crystals were scored, too few for a verdict. Changes between Ag, Cu, Co and Ni on TiN were 0.89 J/m² off, against 1.68 for predicting none. The one change of substrate was 2.7 J/m² off, against a single doubtful angle for Co on ZrN, so the least change is supported only for a change of metal. On TiN and TiC, Ag, Cu, Co and Sn came out 0.5 to 1.2 J/m² too high. Pairs that reacted in the laboratory or were disputed were left out, though some are allowed here, such as Co on TiC. The angle was not scored, and the height is unchecked. Those six are all on the rock salt structure. Two that were found later, Cu on Mo₂C and Ag on Ti₂SnC, were missed by 0.1 and 0.2 J/m². The second was calculated to wet fully, so its value is just twice silver's surface energy. The other structures are unchecked, as are films of Sb, Bi and compounds.", "properties": {"work of adhesion": {"bar": "missed, with an error in a change of 1.30 J/m² where at most 0.45 was allowed, on 4 independent changes where 8 were needed", "least_change_taken_as_resolved": "1.5 J/m²"}}}, "warnings": ["This face's ending names its highest atoms, or an ionic crystal's highest cation, which needn't make up its whole outer plane."], "work_of_adhesion_J_per_m2": 3.71, "work_to_part_J_per_m2": 4.21, "work_to_part_before_sides_relax_J_per_m2": 4.37, "work_to_part_by_PET_MAD_J_per_m2": 3.79, "given_back_as_sides_relax_J_per_m2": {"film": 0.15, "ceramic": 0.01}, "contact_angle_degrees": 0, "metal_surface_energy_J_per_m2": 1.85, "ceramic_surface_energy_mean_of_both_faces_J_per_m2": 2.48, "first_layer_above_highest_ceramic_atom_angstrom": 2.24, "first_layer_to_nearest_ceramic_atom": {"Cu–Ti": {"least_angstrom": 2.43, "mean_angstrom": 2.58, "film_atoms": 13, "film_atoms_near_the_least": 13, "near_means_within_angstrom": 0.35}, "Cu–C": {"least_angstrom": 3.38, "mean_angstrom": 3.56, "film_atoms": 13, "film_atoms_near_the_least": 12, "near_means_within_angstrom": 0.35}, "Cu–Ga": {"least_angstrom": 6.83, "mean_angstrom": 6.84, "film_atoms": 13, "film_atoms_near_the_least": 13, "near_means_within_angstrom": 0.35}}, "in_the_top_angstrom_of_a_cell_of_the_bare_face": "1 Ti", "area_angstrom2": 73.0, "film_principal_strains": [0.0116, 0.0116], "angle_as_laid_between_film_shortest_in_plane_bond_and_face_shortest_repeat_degrees": 13.9, "k_mesh": [3, 3, 1], "crystals": ["Ti₂GaC is indexed in P63/mmc, with a = 3.061 Å, c = 13.313 Å, as DFT relaxed it. It started from the Materials Project's entry mp-12537, which PET-MAD relaxed first."], "structure_relaxed_by_PET_MAD": {"cell_angstrom": [[9.184, 0.0, 0.0], [4.592, 7.953, 0.0], [0.0, 0.0, 30.575]], "elements": ["Ti", "Ti", "Ti", "Ti", "Ti", "Ti", "Ti", "Ti", "Ti", "C", "C", "C", "C", "C", "C", "C", "C", "C", "Ti", "Ti", "Ti", "Ti", "Ti", "Ti", "Ti", "Ti", "Ti", "Ga", "Ga", "Ga", "Ga", "Ga", "Ga", "Ga", "Ga", "Ga", "Ti", "Ti", "Ti", "Ti", "Ti", "Ti", "Ti", "Ti", "Ti", "C", "C", "C", "C", "C", "C", "C", "C", "C", "Ti", "Ti", "Ti", "Ti", "Ti", "Ti", "Ti", "Ti", "Ti", "Ga", "Ga", "Ga", "Ga", "Ga", "Ga", "Ga", "Ga", "Ga", "Cu", "Cu", "Cu", "Cu", "Cu", "Cu", "Cu", "Cu", "Cu", "Cu", "Cu", "Cu", "Cu", "Cu", "Cu", "Cu", "Cu", "Cu", "Cu", "Cu", "Cu", "Cu", "Cu", "Cu", "Cu", "Cu", "Cu", "Cu", "Cu", "Cu", "Cu", "Cu", "Cu", "Cu", "Cu", "Cu", "Cu", "Cu", "Cu", "Cu", "Cu", "Cu", "Cu", "Cu", "Cu", "Cu", "Cu", "Cu", "Cu", "Cu", "Cu", "Cu"], "positions_angstrom": [[6.116, 7.065, 16.599], [3.03, 1.785, 16.6], [4.591, 4.448, 16.601], [9.151, 7.051, 16.602], [6.12, 1.762, 16.608], [7.678, 4.424, 16.598], [12.236, 7.038, 16.6], [9.202, 1.748, 16.601], [10.708, 4.415, 16.591], [9.175, -0.016, 15.452], [10.704, 2.648, 15.439], [12.242, 5.295, 15.441], [3.048, 0.006, 15.455], [4.589, 2.655, 15.481], [6.13, 5.3, 15.452], [6.11, -0.008, 15.478], [7.654, 2.641, 15.475], [9.181, 5.302, 15.438], [4.59, 6.178, 14.302], [1.521, 0.88, 14.302], [3.063, 3.529, 14.308], [7.65, 6.188, 14.302], [4.588, 0.888, 14.324], [6.123, 3.526, 14.322], [10.709, 6.188, 14.307], [7.641, 0.876, 14.321], [9.174, 3.528, 14.306], [6.118, 7.071, 12.116], [3.068, 1.762, 12.121], [4.602, 4.409, 12.121], [9.181, 7.089, 12.121], [6.117, 1.768, 12.126], [7.638, 4.416, 12.12], [12.243, 7.081, 12.12], [9.165, 1.759, 12.12], [10.713, 4.418, 12.119], [4.592, 6.186, 9.931], [1.531, 0.884, 9.931], [3.061, 3.535, 9.931], [7.653, 6.186, 9.931], [4.592, 0.884, 9.931], [6.122, 3.535, 9.931], [10.714, 6.186, 9.931], [7.653, 0.884, 9.931], [9.184, 3.535, 9.931], [0.0, 0.0, 8.8], [1.531, 2.651, 8.8], [3.061, 5.302, 8.8], [3.061, 0.0, 8.8], [4.592, 2.651, 8.8], [6.122, 5.302, 8.8], [6.122, 0.0, 8.8], [7.653, 2.651, 8.8], [9.184, 5.302, 8.8], [6.123, 7.07, 7.637], [3.062, 1.768, 7.637], [4.592, 4.419, 7.637], [9.184, 7.07, 7.637], [6.123, 1.768, 7.637], [7.653, 4.419, 7.637], [12.245, 7.07, 7.637], [9.184, 1.768, 7.637], [10.714, 4.419, 7.637], [4.591, 6.186, 5.5], [1.53, 0.884, 5.5], [3.06, 3.535, 5.5], [7.652, 6.186, 5.5], [4.591, 0.884, 5.5], [6.122, 3.535, 5.5], [10.713, 6.186, 5.5], [7.652, 0.884, 5.5], [9.183, 3.535, 5.5], [15.739, 4.257, 18.888], [18.471, 4.936, 18.843], [11.792, 5.43, 18.844], [19.403, 7.305, 18.917], [14.131, 6.123, 18.833], [12.558, 8.142, 18.885], [15.268, 1.823, 19.099], [16.702, 6.616, 18.837], [14.992, 8.558, 18.832], [8.456, 2.637, 18.901], [17.522, 8.941, 18.905], [10.966, 2.979, 18.847], [13.364, 3.442, 18.919], [16.332, 2.864, 21.022], [9.635, 3.454, 20.955], [12.068, 4.053, 20.959], [10.336, 5.866, 20.958], [14.502, 4.674, 20.968], [12.792, 6.529, 20.934], [20.252, 8.324, 21.022], [17.018, 5.252, 20.936], [15.273, 7.104, 20.919], [13.551, 8.991, 20.965], [17.766, 7.657, 20.976], [11.415, 1.588, 20.938], [13.829, 2.194, 21.027], [7.501, 1.402, 23.019], [9.973, 2.014, 23.019], [12.446, 2.625, 23.019], [10.68, 4.461, 23.019], [14.918, 3.237, 23.019], [13.152, 5.072, 23.019], [11.386, 6.908, 23.019], [17.391, 3.849, 23.019], [15.625, 5.684, 23.019], [13.859, 7.52, 23.019], [18.097, 6.296, 23.019], [16.331, 8.132, 23.019], [18.804, 8.743, 23.019], [15.978, 4.257, 25.075], [18.45, 4.869, 25.075], [11.739, 5.48, 25.075], [19.157, 7.316, 25.075], [14.212, 6.092, 25.075], [12.446, 7.928, 25.075], [15.271, 1.81, 25.075], [16.684, 6.704, 25.075], [14.918, 8.539, 25.075], [8.56, 2.422, 25.075], [17.391, 9.151, 25.075], [11.033, 3.033, 25.075], [13.505, 3.645, 25.075]]}, "structure_relaxed_by_DFT": {"cell_angstrom": [[9.184, 0.0, 0.0], [4.592, 7.953, 0.0], [0.0, 0.0, 30.575]], "elements": ["Ti", "Ti", "Ti", "Ti", "Ti", "Ti", "Ti", "Ti", "Ti", "C", "C", "C", "C", "C", "C", "C", "C", "C", "Ti", "Ti", "Ti", "Ti", "Ti", "Ti", "Ti", "Ti", "Ti", "Ga", "Ga", "Ga", "Ga", "Ga", "Ga", "Ga", "Ga", "Ga", "Ti", "Ti", "Ti", "Ti", "Ti", "Ti", "Ti", "Ti", "Ti", "C", "C", "C", "C", "C", "C", "C", "C", "C", "Ti", "Ti", "Ti", "Ti", "Ti", "Ti", "Ti", "Ti", "Ti", "Ga", "Ga", "Ga", "Ga", "Ga", "Ga", "Ga", "Ga", "Ga", "Cu", "Cu", "Cu", "Cu", "Cu", "Cu", "Cu", "Cu", "Cu", "Cu", "Cu", "Cu", "Cu", "Cu", "Cu", "Cu", "Cu", "Cu", "Cu", "Cu", "Cu", "Cu", "Cu", "Cu", "Cu", "Cu", "Cu", "Cu", "Cu", "Cu", "Cu", "Cu", "Cu", "Cu", "Cu", "Cu", "Cu", "Cu", "Cu", "Cu", "Cu", "Cu", "Cu", "Cu", "Cu", "Cu", "Cu", "Cu", "Cu", "Cu", "Cu", "Cu"], "positions_angstrom": [[6.119, 7.071, 16.61], [3.031, 1.782, 16.618], [4.596, 4.46, 16.619], [9.146, 7.056, 16.617], [6.126, 1.765, 16.622], [7.673, 4.436, 16.617], [12.249, 7.046, 16.618], [9.209, 1.747, 16.618], [10.711, 4.421, 16.6], [9.179, -0.007, 15.459], [10.709, 2.653, 15.456], [12.245, 5.303, 15.456], [3.052, 0.009, 15.462], [4.591, 2.66, 15.496], [6.13, 5.306, 15.46], [6.114, -0.004, 15.492], [7.658, 2.649, 15.491], [9.182, 5.306, 15.455], [4.594, 6.186, 14.316], [1.525, 0.884, 14.317], [3.064, 3.535, 14.329], [7.651, 6.192, 14.317], [4.59, 0.89, 14.342], [6.124, 3.534, 14.342], [10.712, 6.191, 14.328], [7.648, 0.882, 14.339], [9.178, 3.533, 14.327], [6.122, 7.071, 12.128], [3.065, 1.77, 12.135], [4.592, 4.409, 12.134], [9.19, 7.076, 12.135], [6.121, 1.769, 12.14], [7.652, 4.415, 12.135], [12.239, 7.072, 12.134], [9.174, 1.773, 12.134], [10.712, 4.419, 12.136], [4.592, 6.186, 9.931], [1.531, 0.884, 9.931], [3.061, 3.535, 9.931], [7.653, 6.186, 9.931], [4.592, 0.884, 9.931], [6.122, 3.535, 9.931], [10.714, 6.186, 9.931], [7.653, 0.884, 9.931], [9.184, 3.535, 9.931], [0.0, 0.0, 8.8], [1.531, 2.651, 8.8], [3.061, 5.302, 8.8], [3.061, 0.0, 8.8], [4.592, 2.651, 8.8], [6.122, 5.302, 8.8], [6.122, 0.0, 8.8], [7.653, 2.651, 8.8], [9.184, 5.302, 8.8], [6.123, 7.07, 7.637], [3.062, 1.768, 7.637], [4.592, 4.419, 7.637], [9.184, 7.07, 7.637], [6.123, 1.768, 7.637], [7.653, 4.419, 7.637], [12.245, 7.07, 7.637], [9.184, 1.768, 7.637], [10.714, 4.419, 7.637], [4.591, 6.186, 5.5], [1.53, 0.884, 5.5], [3.06, 3.535, 5.5], [7.652, 6.186, 5.5], [4.591, 0.884, 5.5], [6.122, 3.535, 5.5], [10.713, 6.186, 5.5], [7.652, 0.884, 5.5], [9.183, 3.535, 5.5], [15.734, 4.254, 18.874], [18.476, 4.942, 18.81], [11.8, 5.424, 18.818], [19.41, 7.305, 18.888], [14.134, 6.134, 18.801], [12.556, 8.152, 18.87], [15.264, 1.824, 19.054], [16.695, 6.609, 18.808], [15.002, 8.556, 18.804], [8.45, 2.642, 18.875], [17.526, 8.936, 18.888], [10.96, 2.98, 18.816], [13.361, 3.437, 18.891], [16.326, 2.859, 20.979], [9.632, 3.456, 20.911], [12.068, 4.05, 20.917], [10.338, 5.868, 20.914], [14.498, 4.676, 20.932], [12.792, 6.532, 20.899], [20.249, 8.329, 20.98], [17.017, 5.249, 20.899], [15.273, 7.103, 20.896], [13.553, 8.993, 20.928], [17.766, 7.654, 20.937], [11.416, 1.588, 20.902], [13.835, 2.192, 20.986], [7.502, 1.399, 22.96], [9.974, 2.01, 22.96], [12.447, 2.622, 22.96], [10.681, 4.458, 22.96], [14.919, 3.234, 22.96], [13.153, 5.069, 22.96], [11.387, 6.905, 22.96], [17.392, 3.846, 22.96], [15.626, 5.681, 22.96], [13.86, 7.516, 22.96], [18.098, 6.293, 22.96], [16.332, 8.128, 22.96], [18.804, 8.74, 22.96], [15.979, 4.254, 25.016], [18.451, 4.865, 25.016], [11.74, 5.477, 25.016], [19.158, 7.312, 25.016], [14.213, 6.089, 25.016], [12.447, 7.924, 25.016], [15.272, 1.806, 25.016], [16.685, 6.701, 25.016], [14.919, 8.536, 25.016], [8.561, 2.418, 25.016], [17.392, 9.148, 25.016], [11.034, 3.03, 25.016], [13.506, 3.642, 25.016]]}, "work_of_adhesion_is_capped": "The calculated work to part is larger than the metal's own work of cohesion, so the work of adhesion is the latter. The work to part is the interface's, and a margin of under about 0.1 J/m² doesn't settle which would break first.", "run_times": ["search of a film's placings with PET-MAD (124 atoms): 46 s on 16 vCPUs (Intel Xeon).", "r²SCAN+rVV10 relaxation of a slab, 5 runs (52 to 124 atoms): 45 to 281 s each on 16 vCPUs (AMD EPYC, Intel Xeon)."]}